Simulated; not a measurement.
{"material": "amorphous Er₀.₈Ba₀.₂O₀.₈₅N₀.₃₇ on GaN", "family": "amorphous insulators on GaN and silicon carbide", "design": {"channel": "GaN", "host": "Er", "guest": "Ba", "share": 0.2, "nitrogen": 0.3}, "what": "one periodic stack of amorphous Er₀.₈Ba₀.₂O₀.₈₅N₀.₃₇ and GaN(0001), with two interfaces", "formula": "Ba9Er37Ga120H18N139O45", "method": "Quenched from the melt with the learned potential PET-MAD, and partly relaxed in r²SCAN (our DFT code) with the channel's inner planes held. The barriers use this stack's line-up, HSE06 edges for the channel, and dielectric-dependent PBE0 edges for the vibrating glass. The channel is two mirrored halves, whose backs are capped with hydrogen and face each other across a gap.", "check_against_measurements": {"summary": "Barriers for holes were compared with 18 photoemission values from three groups, mostly of simple oxides on GaN. A change of insulator within one group's values was 0.63 eV off, against 1.03 eV for predicting no change, but among the metal oxides alone it was hardly better than predicting no change. Barriers for electrons failed the same check (1.6 eV off, no better than no change), and oxynitrides, the interface's own dipole and the other properties are unchecked.", "properties": {"barrier for holes": {"bar": "missed, with an error in a change of 0.63 eV, where 0.5 was allowed and predicting no change gives 1.03", "least_change_taken_as_resolved": "0.65 eV"}}, "failed": {"barrier for electrons": "an error in a change of 1.63 eV, against a bar of 0.50 and 1.60 for predicting no change"}}, "known_limit": "Against 12 measured cases on GaN and SiC, ten of this method's conduction edges were within about 0.8 eV, as often high as low. MgO's was about 3 eV too low, and that of an oxide of Al and Ti 1.5 eV too high. So a change in the barrier for electrons between insulators was no better than predicting none. Where our DFT code holds a lanthanide's 4f shell in the core, it uses pslibrary's PAW files with an added f projector. That projector was set by agreement with VASP, so a repeat in VASP isn't wholly independent.", "caveats": ["The learned potential treated Er as Y. DFT has Er with its 4f shell in the core, so the edges leave out any 4f levels.", "By our own rule, a cell is partly crystallised if its cations' strongest Bragg peak is over half a perfect crystal's. Glassy ones have 0.15 to 0.4 of it, and some lie between.", "The hybrid's gaps of these glasses can miss those of real films by about 2 eV either way. Silica's is 9.9 eV against a measured 8.9 (Afanas'ev and Stesmans, 2000), and MgO's barriers on GaN are 2.3 eV for holes and 0.1 for electrons, against a measured 1.2 and 2.8 (Supardan and colleagues, 2019)."], "quench_ps": 13.8, "partly_crystallised": false, "strongest_bragg_peak_of_the_cations": 0.47, "barriers_ev": {"electrons": 1.279, "holes": -1.119}, "r2scan_gap_at_one_k_point_ev": 0.62, "largest_force_left_ev_angstrom": 0.303, "structure_from_learned_potential": {"lattice_angstrom": [[9.567, 5.524, 0.0], [-9.567, 5.524, 0.0], [0.0, 0.0, 48.79]], "sites_fractional": [["Ga", 0.0015, 0.5016, 0.5681], ["Ga", 0.1619, 0.8243, 0.5794], ["Ga", 0.019, 0.0108, 0.578], ["Ga", 0.1645, 0.3498, 0.5787], ["Ga", 0.3459, 0.6745, 0.5769], ["Ga", 0.3295, 0.1682, 0.5655], ["Ga", 0.4983, 0.4954, 0.5764], ["Ga", 0.67, 0.835, 0.5646], ["Ga", 0.5026, 0.0121, 0.5755], ["Ga", 0.6838, 0.3438, 0.5778], ["Ga", 0.8354, 0.6781, 0.5789], ["Ga", 0.8338, 0.1623, 0.5763], ["N", 0.1757, 0.668, 0.5622], ["N", 0.3277, 0.9964, 0.5626], ["N", 0.1697, 0.184, 0.5609], ["N", 0.3373, 0.5051, 0.5629], ["N", 0.5046, 0.8445, 0.5614], ["N", 0.5072, 0.3328, 0.5626], ["N", 0.6631, 0.6626, 0.5616], ["N", 0.8433, 0.001, 0.5621], ["N", 0.6723, 0.1716, 0.5624], ["N", 0.8394, 0.5143, 0.5614], ["N", 0.0052, 0.8378, 0.5631], ["N", 0.9945, 0.33, 0.5612], ["Ga", 0.1693, 0.6687, 0.5216], ["Ga", 0.3319, 0.9964, 0.5215], ["Ga", 0.1639, 0.1686, 0.521], ["Ga", 0.3332, 0.4999, 0.5228], ["Ga", 0.4975, 0.8342, 0.5208], ["Ga", 0.5037, 0.3357, 0.5215], ["Ga", 0.6668, 0.6629, 0.5211], ["Ga", 0.8381, 0.0035, 0.5212], ["Ga", 0.6679, 0.1678, 0.5225], ["Ga", 0.8326, 0.502, 0.5215], ["Ga", 0.0006, 0.8335, 0.5233], ["Ga", 0.9998, 0.3315, 0.5212], ["N", 0.0, 0.5, 0.5087], ["N", 0.1667, 0.8333, 0.5087], ["N", 0.0, 0.0, 0.5087], ["N", 0.1667, 0.3333, 0.5087], ["N", 0.3333, 0.6667, 0.5087], ["N", 0.3333, 0.1667, 0.5087], ["N", 0.5, 0.5, 0.5087], ["N", 0.6667, 0.8333, 0.5087], ["N", 0.5, 0.0, 0.5087], ["N", 0.6667, 0.3333, 0.5087], ["N", 0.8333, 0.6667, 0.5087], ["N", 0.8333, 0.1667, 0.5087], ["Ga", 0.0, 0.5, 0.4686], ["Ga", 0.1667, 0.8333, 0.4686], ["Ga", 0.0, 0.0, 0.4686], ["Ga", 0.1667, 0.3333, 0.4686], ["Ga", 0.3333, 0.6667, 0.4686], ["Ga", 0.3333, 0.1667, 0.4686], ["Ga", 0.5, 0.5, 0.4686], ["Ga", 0.6667, 0.8333, 0.4686], ["Ga", 0.5, 0.0, 0.4686], ["Ga", 0.6667, 0.3333, 0.4686], ["Ga", 0.8333, 0.6667, 0.4686], ["Ga", 0.8333, 0.1667, 0.4686], ["N", 0.1667, 0.6667, 0.4555], ["N", 0.3333, 1.0, 0.4555], ["N", 0.1667, 0.1667, 0.4555], ["N", 0.3333, 0.5, 0.4555], ["N", 0.5, 0.8333, 0.4555], ["N", 0.5, 0.3333, 0.4555], ["N", 0.6667, 0.6667, 0.4555], ["N", 0.8333, 1.0, 0.4555], ["N", 0.6667, 0.1667, 0.4555], ["N", 0.8333, 0.5, 0.4555], ["N", 0.0, 0.8333, 0.4555], ["N", 1.0, 0.3333, 0.4555], ["Ga", 0.1667, 0.6667, 0.4154], ["Ga", 0.3333, 1.0, 0.4154], ["Ga", 0.1667, 0.1667, 0.4154], ["Ga", 0.3333, 0.5, 0.4154], ["Ga", 0.5, 0.8333, 0.4154], ["Ga", 0.5, 0.3333, 0.4154], ["Ga", 0.6667, 0.6667, 0.4154], ["Ga", 0.8333, 1.0, 0.4154], ["Ga", 0.6667, 0.1667, 0.4154], ["Ga", 0.8333, 0.5, 0.4154], ["Ga", 0.0, 0.8333, 0.4154], ["Ga", 1.0, 0.3333, 0.4154], ["N", 0.0, 0.5, 0.4023], ["N", 0.1667, 0.8333, 0.4023], ["N", 0.0, 0.0, 0.4023], ["N", 0.1667, 0.3333, 0.4023], ["N", 0.3333, 0.6667, 0.4023], ["N", 0.3333, 0.1667, 0.4023], ["N", 0.5, 0.5, 0.4023], ["N", 0.6667, 0.8333, 0.4023], ["N", 0.5, 0.0, 0.4023], ["N", 0.6667, 0.3333, 0.4023], ["N", 0.8333, 0.6667, 0.4023], ["N", 0.8333, 0.1667, 0.4023], ["Ga", 0.0, 0.5, 0.3621], ["Ga", 0.1667, 0.8333, 0.3621], ["Ga", 0.0, 0.0, 0.3621], ["Ga", 0.1667, 0.3333, 0.3621], ["Ga", 0.3333, 0.6667, 0.3621], ["Ga", 0.3333, 0.1667, 0.3621], ["Ga", 0.5, 0.5, 0.3621], ["Ga", 0.6667, 0.8333, 0.3621], ["Ga", 0.5, 0.0, 0.3621], ["Ga", 0.6667, 0.3333, 0.3621], ["Ga", 0.8333, 0.6667, 0.3621], ["Ga", 0.8333, 0.1667, 0.3621], ["N", 0.1667, 0.6667, 0.349], ["N", 0.3333, 1.0, 0.349], ["N", 0.1667, 0.1667, 0.349], ["N", 0.3333, 0.5, 0.349], ["N", 0.5, 0.8333, 0.349], ["N", 0.5, 0.3333, 0.349], ["N", 0.6667, 0.6667, 0.349], ["N", 0.8333, 1.0, 0.349], ["N", 0.6667, 0.1667, 0.349], ["N", 0.8333, 0.5, 0.349], ["N", 0.0, 0.8333, 0.349], ["N", 1.0, 0.3333, 0.349], ["H", 0.3333, 1.0, 0.3281], ["H", 0.1667, 0.1667, 0.3281], ["H", 0.3333, 0.5, 0.3281], ["H", 0.5, 0.8333, 0.3281], ["H", 0.6667, 0.6667, 0.3281], ["H", 0.6667, 0.1667, 0.3281], ["H", 0.8333, 0.5, 0.3281], ["H", 0.0, 0.8333, 0.3281], ["H", 1.0, 0.3333, 0.3281], ["Ga", 0.9975, 0.5019, 0.0063], ["Ga", 0.1613, 0.8341, 0.998], ["Ga", 0.0018, 0.0065, 0.0067], ["Ga", 0.1621, 0.3444, 0.993], ["Ga", 0.3356, 0.6741, 0.0007], ["Ga", 0.3303, 0.1593, 0.9982], ["Ga", 0.4869, 0.4944, 0.9994], ["Ga", 0.6635, 0.8305, 0.0124], ["Ga", 0.5048, 0.0079, 0.001], ["Ga", 0.6652, 0.3423, 0.9989], ["Ga", 0.8295, 0.6768, 0.9969], ["Ga", 0.8292, 0.1711, 0.9959], ["N", 0.1653, 0.67, 0.0131], ["N", 0.33, 0.9953, 0.0132], ["N", 0.1676, 0.176, 0.0113], ["N", 0.3257, 0.5023, 0.0127], ["N", 0.5005, 0.8391, 0.0153], ["N", 0.4938, 0.3309, 0.0126], ["N", 0.6591, 0.66, 0.0139], ["N", 0.8317, 0.0024, 0.0135], ["N", 0.6697, 0.1772, 0.0131], ["N", 0.8337, 0.5115, 0.0121], ["N", 0.9966, 0.8359, 0.0129], ["N", 0.9969, 0.3333, 0.0121], ["Ga", 0.1677, 0.6685, 0.0537], ["Ga", 0.3327, 0.9998, 0.0529], ["Ga", 0.1704, 0.1714, 0.0527], ["Ga", 0.3317, 0.4994, 0.0525], ["Ga", 0.4963, 0.8341, 0.0552], ["Ga", 0.4991, 0.3322, 0.0527], ["Ga", 0.6657, 0.6612, 0.0544], ["Ga", 0.8354, 0.004, 0.055], ["Ga", 0.6678, 0.1686, 0.0527], ["Ga", 0.8316, 0.5007, 0.0533], ["Ga", 0.9999, 0.8317, 0.0535], ["Ga", 0.0007, 0.3316, 0.0527], ["N", 0.0, 0.5, 0.0663], ["N", 0.1667, 0.8333, 0.0663], ["N", 0.0, 0.0, 0.0663], ["N", 0.1667, 0.3333, 0.0663], ["N", 0.3333, 0.6667, 0.0663], ["N", 0.3333, 0.1667, 0.0663], ["N", 0.5, 0.5, 0.0663], ["N", 0.6667, 0.8333, 0.0663], ["N", 0.5, 0.0, 0.0663], ["N", 0.6667, 0.3333, 0.0663], ["N", 0.8333, 0.6667, 0.0663], ["N", 0.8333, 0.1667, 0.0663], ["Ga", 0.0, 0.5, 0.1065], ["Ga", 0.1667, 0.8333, 0.1065], ["Ga", 0.0, 0.0, 0.1065], ["Ga", 0.1667, 0.3333, 0.1065], ["Ga", 0.3333, 0.6667, 0.1065], ["Ga", 0.3333, 0.1667, 0.1065], ["Ga", 0.5, 0.5, 0.1065], ["Ga", 0.6667, 0.8333, 0.1065], ["Ga", 0.5, 0.0, 0.1065], ["Ga", 0.6667, 0.3333, 0.1065], ["Ga", 0.8333, 0.6667, 0.1065], ["Ga", 0.8333, 0.1667, 0.1065], ["N", 0.1667, 0.6667, 0.1196], ["N", 0.3333, 1.0, 0.1196], ["N", 0.1667, 0.1667, 0.1196], ["N", 0.3333, 0.5, 0.1196], ["N", 0.5, 0.8333, 0.1196], ["N", 0.5, 0.3333, 0.1196], ["N", 0.6667, 0.6667, 0.1196], ["N", 0.8333, 1.0, 0.1196], ["N", 0.6667, 0.1667, 0.1196], ["N", 0.8333, 0.5, 0.1196], ["N", 0.0, 0.8333, 0.1196], ["N", 1.0, 0.3333, 0.1196], ["Ga", 0.1667, 0.6667, 0.1597], ["Ga", 0.3333, 1.0, 0.1597], ["Ga", 0.1667, 0.1667, 0.1597], ["Ga", 0.3333, 0.5, 0.1597], ["Ga", 0.5, 0.8333, 0.1597], ["Ga", 0.5, 0.3333, 0.1597], ["Ga", 0.6667, 0.6667, 0.1597], ["Ga", 0.8333, 1.0, 0.1597], ["Ga", 0.6667, 0.1667, 0.1597], ["Ga", 0.8333, 0.5, 0.1597], ["Ga", 0.0, 0.8333, 0.1597], ["Ga", 1.0, 0.3333, 0.1597], ["N", 0.0, 0.5, 0.1728], ["N", 0.1667, 0.8333, 0.1728], ["N", 0.0, 0.0, 0.1728], ["N", 0.1667, 0.3333, 0.1728], ["N", 0.3333, 0.6667, 0.1728], ["N", 0.3333, 0.1667, 0.1728], ["N", 0.5, 0.5, 0.1728], ["N", 0.6667, 0.8333, 0.1728], ["N", 0.5, 0.0, 0.1728], ["N", 0.6667, 0.3333, 0.1728], ["N", 0.8333, 0.6667, 0.1728], ["N", 0.8333, 0.1667, 0.1728], ["Ga", 0.0, 0.5, 0.2129], ["Ga", 0.1667, 0.8333, 0.2129], ["Ga", 0.0, 0.0, 0.2129], ["Ga", 0.1667, 0.3333, 0.2129], ["Ga", 0.3333, 0.6667, 0.2129], ["Ga", 0.3333, 0.1667, 0.2129], ["Ga", 0.5, 0.5, 0.2129], ["Ga", 0.6667, 0.8333, 0.2129], ["Ga", 0.5, 0.0, 0.2129], ["Ga", 0.6667, 0.3333, 0.2129], ["Ga", 0.8333, 0.6667, 0.2129], ["Ga", 0.8333, 0.1667, 0.2129], ["N", 0.1667, 0.6667, 0.226], ["N", 0.3333, 1.0, 0.226], ["N", 0.1667, 0.1667, 0.226], ["N", 0.3333, 0.5, 0.226], ["N", 0.5, 0.8333, 0.226], ["N", 0.5, 0.3333, 0.226], ["N", 0.6667, 0.6667, 0.226], ["N", 0.8333, 1.0, 0.226], ["N", 0.6667, 0.1667, 0.226], ["N", 0.8333, 0.5, 0.226], ["N", 0.0, 0.8333, 0.226], ["N", 1.0, 0.3333, 0.226], ["H", 0.3333, 1.0, 0.247], ["H", 0.1667, 0.1667, 0.247], ["H", 0.3333, 0.5, 0.247], ["H", 0.5, 0.8333, 0.247], ["H", 0.6667, 0.6667, 0.247], ["H", 0.6667, 0.1667, 0.247], ["H", 0.8333, 0.5, 0.247], ["H", 0.0, 0.8333, 0.247], ["H", 1.0, 0.3333, 0.247], ["N", 0.942, 0.9707, 0.6706], ["N", 0.1638, 0.1907, 0.9003], ["Ba", 0.668, 0.8932, 0.8169], ["Er", 0.8138, 0.4096, 0.6986], ["N", 0.894, 0.187, 0.8437], ["Er", 0.372, 0.6198, 0.7537], ["O", 0.5333, 0.6533, 0.9174], ["Er", 0.0759, 0.3552, 0.7391], ["O", 0.2799, 0.8355, 0.8141], ["O", 0.5953, 0.0808, 0.7866], ["Er", 0.0328, 0.1935, 0.6391], ["Er", 0.6662, 0.6011, 0.7644], ["O", 0.54, 0.5672, 0.6681], ["O", 0.8266, 0.1193, 0.6136], ["O", 0.2576, 0.0576, 0.7765], ["N", 0.8205, 0.1473, 0.9588], ["Er", 0.9692, 0.2087, 0.9249], ["N", 0.7373, 0.3771, 0.6145], ["O", 0.6209, 0.2921, 0.6719], ["Er", 0.0239, 0.2386, 0.8061], ["O", 0.2984, 0.9868, 0.6721], ["N", 0.1358, 0.1486, 0.8259], ["N", 0.155, 0.5477, 0.8477], ["O", 0.4709, 0.494, 0.7418], ["O", 0.8297, 0.8597, 0.8486], ["Ba", 0.2133, 0.7282, 0.7045], ["O", 0.2722, 0.7157, 0.91], ["Er", 0.4015, 0.4233, 0.6993], ["Er", 0.286, 0.767, 0.8653], ["Er", 0.3415, 0.5194, 0.6388], ["O", 0.3668, 0.7222, 0.9644], ["O", 0.8372, 0.9607, 0.906], ["N", 0.8137, 0.7118, 0.616], ["Ba", 0.3092, 0.408, 0.851], ["O", 0.7954, 0.9181, 0.7255], ["O", 0.7392, 0.1796, 0.7199], ["O", 0.4967, 0.343, 0.9101], ["Er", 0.7989, 0.0616, 0.6901], ["Er", 0.6809, 0.0067, 0.7521], ["Er", 0.3059, 0.2794, 0.9387], ["O", 0.4808, 0.4616, 0.614], ["Er", 0.7079, 0.3225, 0.8015], ["Er", 0.1503, 0.5928, 0.8027], ["O", 0.5818, 0.7618, 0.7708], ["Ba", 0.9249, 0.7089, 0.8335], ["Ba", 0.6753, 0.8761, 0.9486], ["O", 0.495, 0.0356, 0.613], ["N", 0.1784, 0.9133, 0.8669], ["Er", 0.3213, 0.5758, 0.9332], ["Er", 0.6656, 0.205, 0.9377], ["Er", 0.3615, 0.9353, 0.7734], ["Er", 0.2664, 0.0461, 0.827], ["Er", 0.1681, 0.0697, 0.698], ["Er", 0.6894, 0.5146, 0.6403], ["Er", 0.3351, 0.8875, 0.9407], ["Er", 0.5049, 0.0913, 0.6986], ["Er", 0.9766, 0.6406, 0.7538], ["O", 0.8033, 0.713, 0.9613], ["Er", 0.3607, 0.8556, 0.64], ["N", 0.1479, 0.7698, 0.6171], ["Ba", 0.9909, 0.8292, 0.9196], ["O", 0.8985, 0.5871, 0.6666], ["O", 0.2189, 0.7117, 0.7605], ["N", 0.5923, 0.9889, 0.6683], ["Er", 0.94, 0.3857, 0.864], ["O", 0.7659, 0.6208, 0.8968], ["O", 0.3907, 0.2194, 0.717], ["N", 0.0939, 0.0574, 0.6138], ["N", 0.1634, 0.359, 0.9545], ["Er", 0.333, 0.1192, 0.8891], ["O", 0.5711, 0.389, 0.7822], ["Ba", 0.6312, 0.0928, 0.8685], ["O", 0.4622, 0.9355, 0.7333], ["O", 0.472, 0.0544, 0.9107], ["Er", 0.0136, 0.8563, 0.6363], ["O", 0.8963, 0.271, 0.6665], ["O", 0.2342, 0.6331, 0.6579], ["O", 0.8859, 0.7618, 0.7781], ["O", 0.4635, 0.4832, 0.9622], ["O", 0.5164, 0.8267, 0.8613], ["O", 0.5249, 0.0106, 0.964], ["O", 0.1358, 0.1862, 0.7341], ["Er", 0.6983, 0.1875, 0.6384], ["O", 0.4171, 0.7143, 0.6131], ["Er", 0.9912, 0.064, 0.8644], ["Er", 0.038, 0.5424, 0.6358], ["N", 0.051, 0.8696, 0.7232], ["O", 0.778, 0.4164, 0.8435], ["O", 0.9976, 0.4959, 0.7237], ["O", 0.264, 0.5063, 0.7161], ["N", 0.9244, 0.4927, 0.7891], ["Er", 0.3561, 0.2743, 0.7602], ["Ba", 0.368, 0.1906, 0.6314], ["Ba", 0.6804, 0.8452, 0.6311], ["O", 0.1361, 0.8136, 0.9612], ["O", 0.5718, 0.5659, 0.8517], ["O", 0.8918, 0.0961, 0.7737], ["N", 0.4504, 0.208, 0.851], ["N", 0.1366, 0.403, 0.615], ["Er", 0.001, 0.9763, 0.7589], ["O", 0.6779, 0.3768, 0.9619], ["Er", 0.8512, 0.7794, 0.7023], ["O", 0.2469, 0.2913, 0.6653], ["Er", 0.6448, 0.5318, 0.9356], ["Er", 0.6588, 0.7476, 0.8798], ["Er", 0.6213, 0.4219, 0.8701], ["N", 0.2029, 0.4366, 0.7783], ["N", 0.8317, 0.2794, 0.9038], ["O", 0.3088, 0.1189, 0.9615], ["O", 0.7775, 0.5729, 0.7276]]}, "structure_after_r2scan": {"lattice_angstrom": [[9.567, 5.524, 0.0], [-9.567, 5.524, 0.0], [0.0, 0.0, 48.79]], "sites_fractional": [["Ga", 0.0026, 0.5003, 0.569], ["Ga", 0.1653, 0.8227, 0.5807], ["Ga", 0.0197, 0.0079, 0.5792], ["Ga", 0.1671, 0.3491, 0.5794], ["Ga", 0.3482, 0.672, 0.5781], ["Ga", 0.3295, 0.1667, 0.5671], ["Ga", 0.4996, 0.4942, 0.577], ["Ga", 0.6695, 0.8339, 0.5648], ["Ga", 0.5045, 0.0102, 0.5764], ["Ga", 0.677, 0.3377, 0.5784], ["Ga", 0.8381, 0.6755, 0.5805], ["Ga", 0.8357, 0.1612, 0.5766], ["N", 0.1771, 0.6661, 0.5627], ["N", 0.33, 0.9964, 0.5631], ["N", 0.1694, 0.1812, 0.5615], ["N", 0.3389, 0.5042, 0.5629], ["N", 0.504, 0.8424, 0.5615], ["N", 0.505, 0.3315, 0.5621], ["N", 0.6661, 0.6627, 0.5624], ["N", 0.8435, 0.999, 0.5622], ["N", 0.6732, 0.1693, 0.5624], ["N", 0.8383, 0.5092, 0.5626], ["N", 0.0071, 0.8352, 0.5638], ["N", 0.9969, 0.3297, 0.5616], ["Ga", 0.1696, 0.6686, 0.5223], ["Ga", 0.332, 0.9966, 0.5222], ["Ga", 0.1643, 0.1687, 0.5218], ["Ga", 0.3333, 0.5, 0.5232], ["Ga", 0.4973, 0.8342, 0.5212], ["Ga", 0.5028, 0.3349, 0.5218], ["Ga", 0.667, 0.6626, 0.5217], ["Ga", 0.8384, 0.0033, 0.5216], ["Ga", 0.6679, 0.1676, 0.5228], ["Ga", 0.8326, 0.5017, 0.5224], ["Ga", 0.0009, 0.8332, 0.524], ["Ga", 0.9999, 0.3315, 0.5217], ["N", 0.0, 0.5, 0.5087], ["N", 0.1667, 0.8333, 0.5087], ["N", 0.0, 0.0, 0.5087], ["N", 0.1667, 0.3333, 0.5087], ["N", 0.3333, 0.6667, 0.5087], ["N", 0.3333, 0.1667, 0.5087], ["N", 0.5, 0.5, 0.5087], ["N", 0.6667, 0.8333, 0.5087], ["N", 0.5, 0.0, 0.5087], ["N", 0.6667, 0.3333, 0.5087], ["N", 0.8333, 0.6667, 0.5087], ["N", 0.8333, 0.1667, 0.5087], ["Ga", 0.0, 0.5, 0.4686], ["Ga", 0.1667, 0.8333, 0.4686], ["Ga", 0.0, 0.0, 0.4686], ["Ga", 0.1667, 0.3333, 0.4686], ["Ga", 0.3333, 0.6667, 0.4686], ["Ga", 0.3333, 0.1667, 0.4686], ["Ga", 0.5, 0.5, 0.4686], ["Ga", 0.6667, 0.8333, 0.4686], ["Ga", 0.5, 0.0, 0.4686], ["Ga", 0.6667, 0.3333, 0.4686], ["Ga", 0.8333, 0.6667, 0.4686], ["Ga", 0.8333, 0.1667, 0.4686], ["N", 0.1667, 0.6667, 0.4555], ["N", 0.3333, 1.0, 0.4555], ["N", 0.1667, 0.1667, 0.4555], ["N", 0.3333, 0.5, 0.4555], ["N", 0.5, 0.8333, 0.4555], ["N", 0.5, 0.3333, 0.4555], ["N", 0.6667, 0.6667, 0.4555], ["N", 0.8333, 1.0, 0.4555], ["N", 0.6667, 0.1667, 0.4555], ["N", 0.8333, 0.5, 0.4555], ["N", 0.0, 0.8333, 0.4555], ["N", 1.0, 0.3333, 0.4555], ["Ga", 0.1667, 0.6667, 0.4154], ["Ga", 0.3333, 1.0, 0.4154], ["Ga", 0.1667, 0.1667, 0.4154], ["Ga", 0.3333, 0.5, 0.4154], ["Ga", 0.5, 0.8333, 0.4154], ["Ga", 0.5, 0.3333, 0.4154], ["Ga", 0.6667, 0.6667, 0.4154], ["Ga", 0.8333, 1.0, 0.4154], ["Ga", 0.6667, 0.1667, 0.4154], ["Ga", 0.8333, 0.5, 0.4154], ["Ga", 0.0, 0.8333, 0.4154], ["Ga", 1.0, 0.3333, 0.4154], ["N", 0.0, 0.5, 0.4023], ["N", 0.1667, 0.8333, 0.4023], ["N", 0.0, 0.0, 0.4023], ["N", 0.1667, 0.3333, 0.4023], ["N", 0.3333, 0.6667, 0.4023], ["N", 0.3333, 0.1667, 0.4023], ["N", 0.5, 0.5, 0.4023], ["N", 0.6667, 0.8333, 0.4023], ["N", 0.5, 0.0, 0.4023], ["N", 0.6667, 0.3333, 0.4023], ["N", 0.8333, 0.6667, 0.4023], ["N", 0.8333, 0.1667, 0.4023], ["Ga", 0.0, 0.5, 0.3621], ["Ga", 0.1667, 0.8333, 0.3621], ["Ga", 0.0, 0.0, 0.3621], ["Ga", 0.1667, 0.3333, 0.3621], ["Ga", 0.3333, 0.6667, 0.3621], ["Ga", 0.3333, 0.1667, 0.3621], ["Ga", 0.5, 0.5, 0.3621], ["Ga", 0.6667, 0.8333, 0.3621], ["Ga", 0.5, 0.0, 0.3621], ["Ga", 0.6667, 0.3333, 0.3621], ["Ga", 0.8333, 0.6667, 0.3621], ["Ga", 0.8333, 0.1667, 0.3621], ["N", 0.1667, 0.6667, 0.349], ["N", 0.3333, 1.0, 0.349], ["N", 0.1667, 0.1667, 0.349], ["N", 0.3333, 0.5, 0.349], ["N", 0.5, 0.8333, 0.349], ["N", 0.5, 0.3333, 0.349], ["N", 0.6667, 0.6667, 0.349], ["N", 0.8333, 1.0, 0.349], ["N", 0.6667, 0.1667, 0.349], ["N", 0.8333, 0.5, 0.349], ["N", 0.0, 0.8333, 0.349], ["N", 1.0, 0.3333, 0.349], ["H", 0.3333, 1.0, 0.3281], ["H", 0.1667, 0.1667, 0.3281], ["H", 0.3333, 0.5, 0.3281], ["H", 0.5, 0.8333, 0.3281], ["H", 0.6667, 0.6667, 0.3281], ["H", 0.6667, 0.1667, 0.3281], ["H", 0.8333, 0.5, 0.3281], ["H", 0.0, 0.8333, 0.3281], ["H", 1.0, 0.3333, 0.3281], ["Ga", 0.9977, 0.4999, 0.0049], ["Ga", 0.163, 0.8331, 0.9967], ["Ga", 0.0016, 0.0041, 0.0055], ["Ga", 0.1607, 0.3385, 0.992], ["Ga", 0.3351, 0.6697, 0.0002], ["Ga", 0.3282, 0.1581, 0.9981], ["Ga", 0.4852, 0.4895, 0.9985], ["Ga", 0.6625, 0.8291, 0.0106], ["Ga", 0.5028, 0.0046, 0.0001], ["Ga", 0.6644, 0.3368, 0.9982], ["Ga", 0.8278, 0.6715, 0.9962], ["Ga", 0.8275, 0.1663, 0.9948], ["N", 0.1657, 0.668, 0.0126], ["N", 0.3295, 0.994, 0.0129], ["N", 0.1662, 0.1732, 0.0119], ["N", 0.3254, 0.4986, 0.0123], ["N", 0.4989, 0.8362, 0.015], ["N", 0.4944, 0.3286, 0.0125], ["N", 0.658, 0.6581, 0.0132], ["N", 0.8315, 0.9996, 0.0136], ["N", 0.6684, 0.1728, 0.0128], ["N", 0.8327, 0.5076, 0.0119], ["N", 0.9966, 0.8329, 0.012], ["N", 0.9956, 0.3307, 0.0115], ["Ga", 0.1676, 0.6682, 0.053], ["Ga", 0.3326, 0.9995, 0.0524], ["Ga", 0.1696, 0.1708, 0.0524], ["Ga", 0.3315, 0.4988, 0.0519], ["Ga", 0.4967, 0.834, 0.0546], ["Ga", 0.4991, 0.3319, 0.0522], ["Ga", 0.6653, 0.6614, 0.0536], ["Ga", 0.835, 0.0033, 0.0543], ["Ga", 0.6675, 0.1681, 0.0522], ["Ga", 0.8316, 0.5003, 0.0527], ["Ga", 0.0, 0.8317, 0.0527], ["Ga", 0.0005, 0.3313, 0.052], ["N", 0.0, 0.5, 0.0663], ["N", 0.1667, 0.8333, 0.0663], ["N", 0.0, 0.0, 0.0663], ["N", 0.1667, 0.3333, 0.0663], ["N", 0.3333, 0.6667, 0.0663], ["N", 0.3333, 0.1667, 0.0663], ["N", 0.5, 0.5, 0.0663], ["N", 0.6667, 0.8333, 0.0663], ["N", 0.5, 0.0, 0.0663], ["N", 0.6667, 0.3333, 0.0663], ["N", 0.8333, 0.6667, 0.0663], ["N", 0.8333, 0.1667, 0.0663], ["Ga", 0.0, 0.5, 0.1065], ["Ga", 0.1667, 0.8333, 0.1065], ["Ga", 0.0, 0.0, 0.1065], ["Ga", 0.1667, 0.3333, 0.1065], ["Ga", 0.3333, 0.6667, 0.1065], ["Ga", 0.3333, 0.1667, 0.1065], ["Ga", 0.5, 0.5, 0.1065], ["Ga", 0.6667, 0.8333, 0.1065], ["Ga", 0.5, 0.0, 0.1065], ["Ga", 0.6667, 0.3333, 0.1065], ["Ga", 0.8333, 0.6667, 0.1065], ["Ga", 0.8333, 0.1667, 0.1065], ["N", 0.1667, 0.6667, 0.1196], ["N", 0.3333, 1.0, 0.1196], ["N", 0.1667, 0.1667, 0.1196], ["N", 0.3333, 0.5, 0.1196], ["N", 0.5, 0.8333, 0.1196], ["N", 0.5, 0.3333, 0.1196], ["N", 0.6667, 0.6667, 0.1196], ["N", 0.8333, 1.0, 0.1196], ["N", 0.6667, 0.1667, 0.1196], ["N", 0.8333, 0.5, 0.1196], ["N", 0.0, 0.8333, 0.1196], ["N", 1.0, 0.3333, 0.1196], ["Ga", 0.1667, 0.6667, 0.1597], ["Ga", 0.3333, 1.0, 0.1597], ["Ga", 0.1667, 0.1667, 0.1597], ["Ga", 0.3333, 0.5, 0.1597], ["Ga", 0.5, 0.8333, 0.1597], ["Ga", 0.5, 0.3333, 0.1597], ["Ga", 0.6667, 0.6667, 0.1597], ["Ga", 0.8333, 1.0, 0.1597], ["Ga", 0.6667, 0.1667, 0.1597], ["Ga", 0.8333, 0.5, 0.1597], ["Ga", 0.0, 0.8333, 0.1597], ["Ga", 1.0, 0.3333, 0.1597], ["N", 0.0, 0.5, 0.1728], ["N", 0.1667, 0.8333, 0.1728], ["N", 0.0, 0.0, 0.1728], ["N", 0.1667, 0.3333, 0.1728], ["N", 0.3333, 0.6667, 0.1728], ["N", 0.3333, 0.1667, 0.1728], ["N", 0.5, 0.5, 0.1728], ["N", 0.6667, 0.8333, 0.1728], ["N", 0.5, 0.0, 0.1728], ["N", 0.6667, 0.3333, 0.1728], ["N", 0.8333, 0.6667, 0.1728], ["N", 0.8333, 0.1667, 0.1728], ["Ga", 0.0, 0.5, 0.2129], ["Ga", 0.1667, 0.8333, 0.2129], ["Ga", 0.0, 0.0, 0.2129], ["Ga", 0.1667, 0.3333, 0.2129], ["Ga", 0.3333, 0.6667, 0.2129], ["Ga", 0.3333, 0.1667, 0.2129], ["Ga", 0.5, 0.5, 0.2129], ["Ga", 0.6667, 0.8333, 0.2129], ["Ga", 0.5, 0.0, 0.2129], ["Ga", 0.6667, 0.3333, 0.2129], ["Ga", 0.8333, 0.6667, 0.2129], ["Ga", 0.8333, 0.1667, 0.2129], ["N", 0.1667, 0.6667, 0.226], ["N", 0.3333, 1.0, 0.226], ["N", 0.1667, 0.1667, 0.226], ["N", 0.3333, 0.5, 0.226], ["N", 0.5, 0.8333, 0.226], ["N", 0.5, 0.3333, 0.226], ["N", 0.6667, 0.6667, 0.226], ["N", 0.8333, 1.0, 0.226], ["N", 0.6667, 0.1667, 0.226], ["N", 0.8333, 0.5, 0.226], ["N", 0.0, 0.8333, 0.226], ["N", 1.0, 0.3333, 0.226], ["H", 0.3333, 1.0, 0.247], ["H", 0.1667, 0.1667, 0.247], ["H", 0.3333, 0.5, 0.247], ["H", 0.5, 0.8333, 0.247], ["H", 0.6667, 0.6667, 0.247], ["H", 0.6667, 0.1667, 0.247], ["H", 0.8333, 0.5, 0.247], ["H", 0.0, 0.8333, 0.247], ["H", 1.0, 0.3333, 0.247], ["N", 0.9535, 0.9504, 0.675], ["N", 0.1626, 0.1756, 0.8982], ["Ba", 0.6749, 0.8667, 0.8159], ["Er", 0.8339, 0.3924, 0.6984], ["N", 0.9003, 0.1675, 0.8442], ["Er", 0.3736, 0.5753, 0.7589], ["O", 0.5306, 0.6313, 0.9174], ["Er", 0.0779, 0.323, 0.7427], ["O", 0.2828, 0.8165, 0.8163], ["O", 0.613, 0.0605, 0.7883], ["Er", 0.0443, 0.1994, 0.6403], ["Er", 0.6749, 0.5703, 0.7657], ["O", 0.5353, 0.5357, 0.669], ["O", 0.8341, 0.1224, 0.6135], ["O", 0.2779, 0.0332, 0.7778], ["N", 0.8159, 0.1336, 0.9581], ["Er", 0.9613, 0.1912, 0.9238], ["N", 0.6959, 0.3485, 0.6157], ["O", 0.6355, 0.2764, 0.6734], ["Er", 0.0238, 0.2119, 0.8063], ["O", 0.3104, 0.9719, 0.6739], ["N", 0.0952, 0.0708, 0.818], ["N", 0.1441, 0.529, 0.8483], ["O", 0.4779, 0.4597, 0.743], ["O", 0.8199, 0.8295, 0.852], ["Ba", 0.2418, 0.7082, 0.7084], ["O", 0.2819, 0.6983, 0.9096], ["Er", 0.3969, 0.4015, 0.7008], ["Er", 0.2825, 0.7416, 0.8648], ["Er", 0.3538, 0.5125, 0.6403], ["O", 0.3707, 0.7091, 0.9637], ["O", 0.8444, 0.9607, 0.9061], ["N", 0.8246, 0.7015, 0.6182], ["Ba", 0.2993, 0.379, 0.8499], ["O", 0.7654, 0.8985, 0.7238], ["O", 0.7523, 0.1695, 0.7184], ["O", 0.4944, 0.3188, 0.9112], ["Er", 0.7995, 0.0416, 0.6893], ["Er", 0.7007, 0.0181, 0.7506], ["Er", 0.2983, 0.2648, 0.9367], ["O", 0.4862, 0.4642, 0.6141], ["Er", 0.7256, 0.3061, 0.8017], ["Er", 0.1483, 0.5734, 0.8037], ["O", 0.5778, 0.6969, 0.7768], ["Ba", 0.9228, 0.686, 0.834], ["Ba", 0.6777, 0.8635, 0.946], ["O", 0.5001, 0.0265, 0.6139], ["N", 0.177, 0.8884, 0.8684], ["Er", 0.3233, 0.5599, 0.9334], ["Er", 0.6602, 0.1897, 0.9364], ["Er", 0.3812, 0.9133, 0.7764], ["Er", 0.2591, 0.0118, 0.8283], ["Er", 0.1727, 0.0417, 0.7019], ["Er", 0.7026, 0.5065, 0.6428], ["Er", 0.337, 0.8657, 0.939], ["Er", 0.5144, 0.0809, 0.6988], ["Er", 0.985, 0.6285, 0.7534], ["O", 0.7975, 0.6948, 0.9603], ["Er", 0.3748, 0.8543, 0.6421], ["N", 0.1596, 0.7708, 0.6183], ["Ba", 0.9849, 0.8011, 0.9169], ["O", 0.9087, 0.5496, 0.6646], ["O", 0.2477, 0.6951, 0.763], ["N", 0.5979, 0.9745, 0.6669], ["Er", 0.9336, 0.3607, 0.8637], ["O", 0.7524, 0.5913, 0.8963], ["O", 0.4034, 0.1983, 0.7149], ["N", 0.0861, 0.0475, 0.6153], ["N", 0.1599, 0.3463, 0.9536], ["Er", 0.3246, 0.0939, 0.8898], ["O", 0.5869, 0.3573, 0.781], ["Ba", 0.6294, 0.0635, 0.8678], ["O", 0.4801, 0.9446, 0.735], ["O", 0.4713, 0.0351, 0.9102], ["Er", 0.0215, 0.8547, 0.6381], ["O", 0.9006, 0.2481, 0.6667], ["O", 0.2525, 0.6319, 0.6591], ["O", 0.8942, 0.7509, 0.778], ["O", 0.4579, 0.4665, 0.9615], ["O", 0.5108, 0.7944, 0.8601], ["O", 0.5177, 0.0005, 0.9634], ["O", 0.1664, 0.1723, 0.7374], ["Er", 0.7036, 0.1792, 0.6392], ["O", 0.4239, 0.7088, 0.6137], ["Er", 0.9803, 0.0363, 0.8648], ["Er", 0.066, 0.5517, 0.6367], ["N", 0.0624, 0.8579, 0.7279], ["O", 0.7645, 0.3777, 0.8438], ["O", 0.008, 0.4748, 0.7261], ["O", 0.2708, 0.4809, 0.7198], ["N", 0.9271, 0.4914, 0.7902], ["Er", 0.3851, 0.2428, 0.7576], ["Ba", 0.3877, 0.1944, 0.6358], ["Ba", 0.6899, 0.8397, 0.63], ["O", 0.1436, 0.8043, 0.96], ["O", 0.5554, 0.5273, 0.8527], ["O", 0.9197, 0.115, 0.7684], ["N", 0.4279, 0.1867, 0.8523], ["N", 0.1453, 0.4006, 0.6158], ["Er", 0.0482, 0.9752, 0.7687], ["O", 0.6765, 0.3615, 0.9612], ["Er", 0.8578, 0.7802, 0.709], ["O", 0.2501, 0.294, 0.6646], ["Er", 0.6376, 0.5105, 0.9349], ["Er", 0.6398, 0.7071, 0.8782], ["Er", 0.6101, 0.3876, 0.8705], ["N", 0.1938, 0.4116, 0.782], ["N", 0.8243, 0.2592, 0.9032], ["O", 0.2919, 0.1127, 0.9622], ["O", 0.7947, 0.5643, 0.728]]}, "definitions": "The barrier for holes is the channel's valence edge less the insulator's, and that for electrons is the insulator's conduction edge less the channel's. By our own rule, the glass's valence edge passes over one filled level for every 20 anions, which in oxides usually puts it 0.2 to 0.7 eV under the highest, and with nitrogen can put it further. Its conduction edge passes over up to as many empty levels that are spread over fewer than ten atoms.", "run_times": ["r²SCAN and HSE06 on the channel's crystal in our DFT code (4 atoms): 11 s on 16 vCPUs (Intel Xeon).", "melt, quench and vibrations of the glass with PET-MAD, 6 runs (100 atoms): 1,430 to 2,429 s each on 4 vCPUs (AMD EPYC).", "r²SCAN relaxation of the glass in our DFT code, 6 runs (100 atoms): 231 to 863 s each on 16 vCPUs (Intel Xeon).", "levels of the glass in our DFT code, once with HSE06 and twice with dielectric-dependent PBE0, 6 runs (100 atoms): 412 to 909 s each on 16 vCPUs (Intel Xeon).", "melt and quench of the insulator on the channel with PET-MAD, 10 runs (278 atoms): 721 to 1,579 s each on 16 vCPUs (AMD EPYC, Intel Xeon).", "r²SCAN relaxation of the stack in our DFT code, 10 runs (368 atoms): 763 to 2,109 s each on 16 vCPUs (Intel Xeon)."]}